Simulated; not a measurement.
{"formula": "Zr4CoNiBi2", "space_group": "Pm", "property": "relaxed structure and formation energy", "method": {"name": "r²SCAN", "program": "dft", "known_error": "On magnetic metals in our tests, it missed measured formation enthalpies by 0.08 eV per atom and volumes by 2% on average. Its competing phases and elements may have used any of our builds. Put on one zero, their energies agreed within 0.13 meV per atom in nine of ten, but about one magnetic run in fifty ended in another state."}, "notes": ["A learned potential took the relaxation's first steps, and DFT finished it. No distortion of lower symmetry was looked for, except any that an order of spins or orbitals brings, so the crystal may be unstable against one.", "The values with spin–orbit coupling rest on a further run, with no atom moved and the spins started along c. All the others leave it out. In our tests on four compounds of Pb, formation energies lay 0.12 eV per atom below measured enthalpies on average without the coupling, and 0.03 below with it.", "The hull is built from a list of measured and predicted phases of these elements, in the same method. Most of those were relaxed by a learned potential and then loosely by DFT, which in a few left the potential's cell as it was.", "In our tests the cohesive energies of 22 transition metals missed by 0.4 eV per atom on average, and a compound carries its elements' errors in proportion.", "Without spin–orbit coupling, which lowers free atoms of Tl, Pb, Bi and Po, the cohesive energy is too high.", "The states at the Fermi level are averaged over about 0.1 eV.", "A label such as Zr1 counts that element's sites, in the structure's order.", "Our list of phases has no other structure of this formula, so none was compared.", "r²SCAN puts the magnetic metals Cr, Fe and Co too low in energy beside many of their compounds, so one that has been made can seem unstable, most of all where that element is among its competing phases. In our tests, the formation energies of CoSb, Co₂P, Zr₂Co, HfCo₂, FeGe, FeSi and Cr₃Si lay about 0.1 to 0.2 eV per atom above measured ones, but those of Pt's alloys with Cr or Fe (CrPt₃, FePt, FePt₃ and Fe₃Pt) lay about as far below.", "r²SCAN can give a metal moments that are too large, or that the real one lacks, and can choose the wrong order."], "structure": {"cell": {"a": 5.795, "b": 3.827, "c": 7.89, "beta": 107.28}, "sites": [["Zr", "1a", 0, 0, 0], ["Zr", "1a", 0.3977, 0, 0.4569], ["Zr", "1b", 0.076, 0.5, 0.6509], ["Zr", "1b", 0.4723, 0.5, 0.1017], ["Co", "1a", 0.3394, 0, 0.8509], ["Ni", "1b", 0.1262, 0.5, 0.259], ["Bi", "1a", 0.8466, 0, 0.3424], ["Bi", "1b", 0.6257, 0.5, 0.7626]], "relaxed_in": "r²SCAN", "before_relaxation": {"source": "a calculated one from the Open Quantum Materials Database", "space_group": "Pm", "cell": {"a": 5.847, "b": 3.832, "c": 7.887, "beta": 107.53}, "sites": [["Zr", "1a", 0, 0, 0], ["Zr", "1a", 0.3962, 0, 0.4594], ["Zr", "1b", 0.0749, 0.5, 0.6584], ["Zr", "1b", 0.4683, 0.5, 0.1037], ["Co", "1a", 0.3381, 0, 0.8563], ["Ni", "1b", 0.1216, 0.5, 0.2584], ["Bi", "1a", 0.8456, 0, 0.3461], ["Bi", "1b", 0.6215, 0.5, 0.7652]]}}, "values": {"formation_energy_eV_per_atom": -0.376, "energy_above_hull_meV_per_atom": 85, "cohesive_energy_eV_per_atom": 4.96, "band_gap_eV": 0.0, "states_at_fermi_level_per_eV_per_atom": 0.59, "unenhanced_sommerfeld_coefficient_mJ_per_K2_per_mol_of_atoms": 1.4, "density_g_per_cm3": 8.95, "volume_Å3_per_atom": 20.88, "magnetic_order": "antiferromagnetic", "kind_of_order_is_decided_in_this_method": true, "net_moment_μB_per_formula_unit": 0.0, "formation_energy_with_spin_orbit_eV_per_atom": -0.354, "band_gap_with_spin_orbit_eV": 0.0, "states_at_fermi_level_with_spin_orbit_per_eV_per_atom": 0.61, "dimensions_of_bonding": 3, "is_polar": true, "nearest_neighbours_Å": {"Zr–Co": 2.57, "Zr–Ni": 2.65, "Ni–Bi": 2.71, "Co–Bi": 2.75}, "neighbours": {"Zr1": "1 Co at 2.57 Å, 2 Ni at 2.74 Å, 3 Bi at 3.08 Å and 4 Zr (2 at 3.24 and 2 at 3.49 Å)", "Zr2": "2 Ni at 2.67 Å (92° apart), 4 Bi (1 at 3.00 and 3 at 3.05 Å), 1 Co at 3.23 Å and 4 Zr (2 at 3.34 and 2 at 3.52 Å)", "Zr3": "2 Co at 2.66 Å (92° apart), 4 Bi (1 at 2.99, 1 at 3.04 and 2 at 3.07 Å), 1 Ni at 3.19 Å and 4 Zr (2 at 3.34 and 2 at 3.49 Å)", "Zr4": "1 Ni at 2.65 Å, 2 Co at 2.70 Å, 3 Bi (1 at 3.06 and 2 at 3.09 Å) and 5 Zr (2 at 3.24, 2 at 3.52 and 1 at 3.62 Å)", "Co": "6 Zr (5 at 2.57 to 2.70 and 1 at 3.23 Å) and 2 Bi at 2.75 Å", "Ni": "6 Zr (5 at 2.65 to 2.74 and 1 at 3.19 Å) and 2 Bi at 2.71 Å", "Bi1": "2 Ni at 2.71 Å (90° apart) and 7 Zr at 3.00 to 3.09 Å", "Bi2": "2 Co at 2.75 Å and 7 Zr at 2.99 to 3.08 Å"}, "shortest_distances_of_other_pairs_Å": {"Co–Co": 3.83, "Ni–Ni": 3.83, "Bi–Bi": 3.83}, "lowest_mixture_of_other_formulas": [{"formula": "Zr5NiBi3", "space_group": "P6_3/mcm", "share_of_atoms": 0.562, "formation_energy_eV_per_atom": -0.507, "structure_is_by_analogy": true}, {"formula": "ZrCoBi", "space_group": "F-43m", "share_of_atoms": 0.188, "formation_energy_eV_per_atom": -0.42, "structure_is_from": "the Materials Project"}, {"formula": "ZrCo", "space_group": "Pm-3m", "share_of_atoms": 0.125, "formation_energy_eV_per_atom": -0.318, "structure_is_from": "the Materials Project"}, {"formula": "ZrNi", "space_group": "Cmcm", "share_of_atoms": 0.125, "formation_energy_eV_per_atom": -0.456, "structure_is_from": "the Materials Project"}], "energy_above_that_mixture_meV_per_atom": 85}, "notes_on_the_results": {"notes": ["The formation energy is relative to ω-Zr (lower in r²SCAN than its usual form), ferromagnetic fcc Co (lower in r²SCAN than its usual form), ferromagnetic fcc Ni and rhombohedral Bi."]}, "run_times": {"relaxation_and_ground_state": ["The learned potential PET-OMat, first guess at the structure, which DFT may not use (8 atoms): 10 s on 4 vCPUs (AMD EPYC).", "r²SCAN single point, 5 runs (8 atoms): from 17 s (200 k-points, light settings) to 41 s (200 k-points, spin-polarised, light settings) on 4 vCPUs, summing to 2.4 min.", "r²SCAN single point, 18 runs (spin-polarised): from 13 s (8 atoms, 240 k-points, light settings) to 86 s (16 atoms, 294 k-points) on 16 vCPUs (AMD EPYC), summing to 11 min.", "r²SCAN relaxation, 4 runs (spin-polarised, 6 steps): from 42 s (8 atoms, 240 k-points) to 79 s (16 atoms, 144 k-points) on 16 vCPUs (AMD EPYC), summing to 3.9 min.", "r²SCAN single point with band energies (16 atoms, 294 k-points, bands at 207 k-points, spin-polarised): 2.5 min on 16 vCPUs (AMD EPYC).", "r²SCAN single point with density of states (16 atoms, 75 k-points, 600-point k-mesh for the density of states, spin-polarised): 68 s on 16 vCPUs (AMD EPYC).", "r²SCAN+SOC single point with density of states (16 atoms, 75 k-points, 600-point k-mesh for the density of states): 3.0 min on 16 vCPUs (AMD EPYC).", "Together these used 6.0 vCPU-hours."]}}